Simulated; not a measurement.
{"step": "CH3CH2OH* → CH2CH2OH* + H*", "covered_by": "CO*, 10 in the cell, or 9.9 a nm²", "face": "Rh(111)", "about": "Part of a network of reactions for the thermal atomic layer deposition of Rh on itself. The slab was cut from the crystal at rev-vdW-DF2's lattice (a = 3.811 Å), and is 6.6 Å thick, with its lowest 50% of atoms held. In rev-vdW-DF2's tests of this slab with Cl, CO and an adatom, a finer k-mesh than the energies' moved an energy of adsorption by up to 0.01 eV (0.6%), a wider cell (where the site was the same) by 0.04 eV (2.1%), and more held layers by 0.06 eV (3.0%), where the percentages are of those energies' mean size. The clean slab has no moment in rev-vdW-DF2, but r²SCAN+rVV10 has a magnetic state that is 3 meV an atom lower, which isn't used.", "method": "Plane-wave PAW DFT in our DFT code. rev-vdW-DF2 made the structures and vibrations, from starts that learned potentials proposed, and r²SCAN+rVV10, optB88-vdW and RPBE are single points on those structures. optB88-vdW is close kin to rev-vdW-DF2, so their agreement shows little. RPBE has no dispersion, so it binds large fragments too weakly, to the slab and to each other. A star marks what is adsorbed. Energies are electronic, with no zero-point energy unless they say so. PET-MAD ran with D3 dispersion. The slab is Rh64, with its lowest 32 atoms held, in a cell of 1.01 nm² by 25 Å, with a dipole correction. Its k-mesh is 2×2 shifted for structures and 3×3 shifted for energies, which are extrapolated from a Gaussian smearing of 0.2 eV. Each energy had a search for lower electronic states. rev-vdW-DF2's also tested for a magnet, and the other methods have spin only where it found one. In a bond or a structure the slab's atoms are marked (s) and the layer's (l), and z is from the slab's highest atom under the layer alone. Atoms count as bonded within 1.22 times the sum of their covalent radii plus 0.1 Å, and hollows of different stacking aren't told apart. Wavenumbers are with the slab held still, so by the reduced mass the stretch of a bond to one of its atoms is too low, by up to about half where that atom is much the lighter. The layer is held still too, so the stretch of a heavy atom's bond to one of its light atoms can be several times too low. The layer's copies are spectators, and whatever the equation names is added to them. Every structure has that same count, which stay whole on the slab but are arranged anew, and its energy is taken against the layer alone, as its own search arranged it, which needn't be the lowest way. What is added can squeeze the spectators into the rest of a small cell, which can cost more than on a wide face at this coverage. Only a metal atom that is added, bare or in a complex, may bond to spectators, and not if one of its ligands is their like. Any other bond to one counts as another species, and so as another step. Whether such a layer would form, or last at a process's temperature, isn't tested here. Each reactant and product is at its lowest found, in a cell of its own with the whole layer.", "the_layer_alone_in_rev-vdW-DF2": {"copies_by_their_bonds": {"C to 3 Rh": 6, "C to 2 Rh": 2, "C to 1 Rh": 2}}, "search": "The learned potential PET-MAD began 18 scans and 40 guesses with the bonds half made, tried tops in 64 further arrangements of the spectators, and refined the lowest. DFT tried 3 of its lowest paths, and a lower one may exist. Moves between sites, of the spectators too, are taken to be faster than the step.", "known_errors": ["Against 15 barriers of small molecules on Ru, Rh, Ir and NiAl, derived from measurements (three are those of functionals that match molecular beams, one of them RPBE), the mean absolute error was 0.41 eV (46% of the mean size) in rev-vdW-DF2, 0.50 (55%) in r²SCAN+rVV10, 0.35 (39%) in optB88-vdW and 0.16 (18%) in RPBE. On average rev-vdW-DF2 put the 7 from the gas 0.56 eV (77%) too low, the 5 splittings on the surface 0.29 eV (31%) too low and the 3 recombinations 0.28 eV (22%) too high. In rev-vdW-DF2, 29 differences between them of over 0.2 eV (0.87 on average) were 58% off, and 86% had the right sign. So rev-vdW-DF2 missed our pass mark (0.2 eV and 25%, with differences under 50% off and 85% right in sign). RPBE met it. Trends between faces are barely tested. No measured case had a halogen, a precursor or a large ligand, or was on Mo or a silicide.", "That check is of clean faces. Among spectators only two values were checked, water's binding among O on Ru and CO's barrier to burning among O on Rh (with 0.44 of a layer, against the measured 0.5), and the mean absolute error was 0.18 eV (20% of the mean size) in rev-vdW-DF2, 0.33 (37%) in r²SCAN+rVV10, 0.18 (21%) in optB88-vdW and 0.27 (30%) in RPBE. These are too few for a pass.", "A lower arrangement may exist. A fragment that is no step's reactant has seldom had such a start.", "Of 161 random states and tops on covered faces, a search twice as long from another seed found one lower by over 0.1 eV for 29 (18%), by 1.12 eV at most, and only a higher one for 25. It found one for 1 of the 2 that had none.", "In 14 random cases with no spin in the narrower cells, VASP's r²SCAN+rVV10 gave the saddles' heights over their two ends within 0.008 eV of this program's on average (1.0% of their mean size), and 0.04 eV at worst."], "outcome": "The top is a saddle that was converged on DFT's forces, with a negative curvature along its mode. DFT relaxations from its two sides gave the structures before and after it. Those could stop at 0.05 eV/Å, so either may be a shelf and no true minimum.", "top_above_the_reactants_eV": {"covered": {"rev-vdW-DF2": 0.92, "r²SCAN+rVV10": 0.87, "optB88-vdW": 1.17, "RPBE": 1.69, "range": "0.82 eV, 71% of their mean size (0.30 eV without RPBE)"}, "clean": {"rev-vdW-DF2": 0.64, "r²SCAN+rVV10": 0.59, "optB88-vdW": 0.74, "RPBE": 0.91}}, "top_above_the_free_molecule_eV": {"covered": {"rev-vdW-DF2": 0.15, "r²SCAN+rVV10": -0.16, "optB88-vdW": 0.32, "RPBE": 2.23, "range": "2.39 eV, 334% of their mean size (0.48 eV without RPBE)", "signs": "differ"}, "clean": {"rev-vdW-DF2": -0.12, "r²SCAN+rVV10": -0.36, "optB88-vdW": -0.07, "RPBE": 0.96}}, "top_above_the_products_eV": {"covered": {"rev-vdW-DF2": 0.38, "r²SCAN+rVV10": 0.51, "optB88-vdW": 0.48, "RPBE": 0.39, "range": "0.13 eV, 30% of their mean size (0.13 eV without RPBE)"}, "clean": {"rev-vdW-DF2": 0.68, "r²SCAN+rVV10": 0.74, "optB88-vdW": 0.7, "RPBE": 0.63}}, "reaction_energy_eV": {"covered": {"rev-vdW-DF2": 0.54, "r²SCAN+rVV10": 0.36, "optB88-vdW": 0.69, "RPBE": 1.31, "range": "0.95 eV, 131% of their mean size (0.33 eV without RPBE)", "signs": "agree"}, "clean": {"rev-vdW-DF2": -0.04, "r²SCAN+rVV10": -0.15, "optB88-vdW": 0.05, "RPBE": 0.28}}, "rise_of_the_top_from_the_clean_face_eV": {"rev-vdW-DF2": 0.27, "r²SCAN+rVV10": 0.2, "optB88-vdW": 0.39, "RPBE": 1.27, "range": "1.07 eV, 201% of their mean size (0.19 eV without RPBE)", "signs": "agree"}, "rates": {"about": "By transition-state theory, at kT/h over the highest in free energy of the top and the two sides, with no tunnelling, diffusion or count of equivalent paths. Where two fragments meet, a constant is per site, and is to be multiplied by both coverages. The adsorbate's atoms vibrate harmonically on a rigid slab, with imaginary modes and those under 50 cm⁻¹ raised to that, which understates the entropy of what is loosely bound. They leave out the layer's own vibrations and the entropy of its arrangements.", "°C": [200, 300, 400], "forward": {"rev-vdW-DF2_zero_point_change_to_the_top_eV": -0.16, "rev-vdW-DF2_prefactor_over_the_top_at_300_°C_per_s": "1.2e+12", "log10_rate_constant_per_s": {"rev-vdW-DF2": [3.9, 5.3, 6.4], "r²SCAN+rVV10": [4.4, 5.8, 6.8], "optB88-vdW": [1.3, 3.2, 4.6], "RPBE": [-4.3, -1.4, 0.6], "range": [8.7, 7.2, 6.2], "range_without_RPBE": [3.1, 2.6, 2.2]}}, "backward": {"rev-vdW-DF2_zero_point_change_to_the_top_eV": -0.03, "rev-vdW-DF2_prefactor_over_the_top_at_300_°C_per_s": "1.7e+13", "log10_rate_constant_per_s": {"rev-vdW-DF2": [9.4, 10.1, 10.6], "r²SCAN+rVV10": [8.1, 9.0, 9.7], "optB88-vdW": [8.4, 9.3, 9.9], "RPBE": [9.3, 10.1, 10.6], "range": [1.3, 1.1, 0.9], "range_without_RPBE": [1.3, 1.1, 0.9]}}, "from_the_gas": {"about": "Of an ideal gas that is trapped at every collision, and then either leaves or takes this step, on 15 sites a nm². It assumes a free way to where the path begins, which may be a ready hole in the layer, so the real chance may be orders of magnitude lower.", "collisions_per_site_and_s_at_10_Pa": [12000.0, 11000.0, 10000.0], "log10_chance_per_collision_if_the_way_in_is_free": {"rev-vdW-DF2": [-6.2, -5.9, -5.7], "r²SCAN+rVV10": [-2.9, -3.2, -3.4], "optB88-vdW": [-8.0, -7.4, -7.0], "RPBE": [-28.3, -24.2, -21.3], "range": [25.4, 21.0, 17.9], "range_without_RPBE": [5.1, 4.2, 3.6]}}}, "in_rev-vdW-DF2": {"apart": {"CH3CH2OH*": "O to 1 Rh", "CH2CH2OH*": "C to 1 Rh; O to 1 Rh", "H*": "H to 3 Rh"}, "along_the_path": {"before": {"eV_against_the_top_on_the_structures_mesh": -0.77, "parting_C1–H4_Å": 1.12, "bonded": "O to 1 Rh"}, "top": {"eV_against_the_top_on_the_structures_mesh": 0.0, "parting_C1–H4_Å": 1.6, "bonded": "C to 1 Rh; H to 1 Rh; O to 1 Rh"}, "after": {"eV_against_the_top_on_the_structures_mesh": -0.38, "parting_C1–H4_Å": 2.4, "bonded": "C to 1 Rh; H to 3 Rh; O to 1 Rh"}}, "at_the_top": {"bonds_to_the_slab_Å": {"C1–Rh(s)": [2.26], "H4–Rh(s)": [1.66], "O8–Rh(s)": [2.22]}, "own_bonds_Å": {"C1–H2": 1.1, "C1–H3": 1.1, "C1–C5": 1.5, "C5–H6": 1.1, "C5–H7": 1.11, "C5–O8": 1.45, "O8–H9": 0.98}, "bader_charge_e": 0.18, "bader_charges_e": {"C1": -0.13, "H2": 0.1, "H3": 0.06, "H4": 0.01, "C5": 0.45, "H6": 0.07, "H7": 0.07, "O8": -1.05, "H9": 0.6}, "work_function_eV": {"the_layer_alone": 7.07, "with_it": 6.54}, "wavenumbers_cm-1": "908i 141 176 186 225 234 348 369 455 547 752 885 926 1052 1113 1141 1210 1292 1386 1401 1452 1701 2919 2993 3013 3067 3451", "to_the_nearest_spectators_Å": ["H9–O(l) 1.96", "H6–O(l) 2.20", "H2–O(l) 2.29"], "structure_Å": "C1 0.00 0.00 2.17; H2 0.77 0.58 2.68; H3 -0.92 0.60 2.10; H4 1.06 -0.65 1.15; C5 -0.25 -1.29 2.88; H6 0.68 -1.80 3.16; H7 -0.83 -1.08 3.80; O8 -1.06 -2.17 2.06; H9 -1.11 -3.06 2.48; Rh(s) 0.22 0.09 -0.08; Rh(s) -1.08 -2.17 -0.16; O(l) -1.09 -5.02 2.52; O(l) 1.50 -3.72 2.46; O(l) 2.78 1.68 2.55"}}, "notes": ["In RPBE the reactant lies above the free molecule at this structure, so barriers and rates from that state mean little there."], "doubts": ["The barrier to getting through the layer from the gas has no estimate here, and may be what limits this step."], "run_times": ["a search for a fragment's layers with the learned potential PET-MAD (104 atoms): 1,546 s on 16 vCPUs (AMD EPYC).", "anneals by molecular dynamics, and relaxations with a learned potential, and not DFT (84 atoms): 80 s on one shared H100.", "relaxations with a learned potential, and not DFT (84 atoms): 2 s on one shared H100.", "rev-vdW-DF2 relaxation of a slab in our DFT code, 5 runs (84 atoms): 51 to 249 s each on 16 vCPUs (AMD EPYC).", "rev-vdW-DF2 single point on a slab in our DFT code, with a search for lower electronic states, 3 runs (84 to 93 atoms): 80 to 354 s each on 16 vCPUs (AMD EPYC, Intel Xeon).", "a search for a fragment's poses with the learned potential PET-MAD (73 atoms): 533 s on 16 vCPUs (AMD EPYC).", "a search for a step's saddles with the learned potential PET-MAD, 2 runs (73 to 93 atoms): 588 to 1,170 s each on 16 vCPUs (AMD EPYC).", "a search for a fragment's poses among spectators with the learned potential PET-MAD (93 atoms): 644 s on 16 vCPUs (Intel Xeon).", "rev-vdW-DF2 search for a saddle and its ends in our DFT code, with the learned potential PET-MAD choosing the steps (93 atoms): 967 s on 16 vCPUs (AMD EPYC).", "r²SCAN+rVV10 single point on a slab in our DFT code, with a search for lower electronic states, 2 runs (84 to 93 atoms): 171 to 266 s each on 16 vCPUs (AMD EPYC).", "optB88-vdW single point on a slab in our DFT code, with a search for lower electronic states, 2 runs (84 to 93 atoms): 48 to 88 s each on 16 vCPUs (AMD EPYC, Intel Xeon).", "RPBE single point on a slab in our DFT code, with a search for lower electronic states, 2 runs (84 to 93 atoms): 43 to 92 s each on 16 vCPUs (AMD EPYC, Intel Xeon).", "rev-vdW-DF2 force constants of an adsorbate by finite differences in our DFT code, 2 runs (93 atoms): 488 to 731 s each on 16 vCPUs (AMD EPYC, Intel Xeon)."]}